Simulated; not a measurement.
{"formula": "Ba3Rh2RuO9", "space_group": "R3m", "property": "surface energy and work function", "of": {"face": "(1 0 -1 1)", "terminations": ["BaO, with Ba at 1.07 Å, O at 1.22 Å, 2 O at 1.39 Å and Rh at 1.87 Å beneath it as cut", "Ba, with O at 0.14 Å, 2 O at 0.33 Å and Ru at 0.80 Å beneath it as cut"]}, "method": {"name": "r²SCAN on a slab", "program": "dft", "known_error": "In our r²SCAN tests on four faces of Fe and Ni, work functions were 0.25 to 1.0 eV too low, and Fe's mean surface energy matched measurement; other magnets' are untested."}, "notes": ["The slab was started in the crystal's magnetic order, and no other was tried at the face.", "The surface stress is rough: in our test on one face of a metal, it went from 0.8 to 1.9 N/m with the mesh and the thickness.", "The moments are sizes, for each element's outermost atoms, however deep those lie. Each is within a sphere whose radius is about 0.4 of its atom's shortest bond, so a change in that bond at the face changes the value by that alone.", "The cut breaks 28.1 Ba–O (2.86 to 3.02 Å) and 2.3 Ru–O (1.94 Å) bonds per nm², for the two new faces together.", "The slab's two sides differ, so its energy and stress are their means, and any pair of numbers is in the order of the terminations.", "The slab is bare and stoichiometric. A learned potential (PET-OMat) chose its cut and starting positions, from which r²SCAN relaxed it, with its middle held. A reconstruction may have been missed, and no other thickness was tried.", "The remaining notes are on the crystal's structure and ground state.", "r²SCAN can choose the wrong magnetic order, or give one to a crystal that really has none."], "caution": "The crystal's structure or ground state is in some doubt; see the notes after the results.", "values": {"mean_surface_energy_J_per_m2": 0.85, "work_function_eV": [2.88, 3.8], "mean_tensile_surface_stress_averaged_over_directions_N_per_m": 0.5, "outer_atoms_move_out_from_slab_middle_A": [{"O": -0.18, "Ba": -0.24}, {"Ba": -0.19}], "moment_within_spheres_of_topmost_atoms_μB": [{"Ru": 1.33}, {"Ru": 0.96}], "their_moment_within_spheres_in_the_crystal_μB": [{"Ru": 1.28}, {"Ru": 1.28}]}, "structure": {"cell": {"a": 5.762, "c": 21.682}, "sites": [["Ba", "3a", 0, 0, 0], ["Ba", "3a", 0, 0, 0.2146], ["Ba", "3a", 0, 0, 0.4362], ["Rh", "3a", 0, 0, 0.7189], ["Rh", "3a", 0, 0, 0.835], ["Ru", "3a", 0, 0, 0.6018], ["O", "9b", 0.1567, 0.8433, 0.7776], ["O", "9b", 0.1636, 0.8364, 0.5535], ["O", "9b", 0.1779, 0.8221, 0.3258]], "relaxed_in": "r²SCAN", "starting_structure": "a guess, made by putting other elements into another crystal's structure, and relaxing or resizing it with learned potentials", "slab": {"atoms": 45, "thickness_A": 14.6, "surface_cell": {"a": 5.76, "b": 7.96, "gamma": 111.2}}}, "ground_state": {"method": "r²SCAN", "program": "dft", "energy_above_hull_meV_per_atom": 0, "magnetic_order": "ferromagnetic", "kind_of_order_is_decided_in_this_method": false}, "notes_on_the_results": {"notes": ["Another cut of this face gives 0.83 J/m², as the mean of its two sides.", "The remaining notes are on the crystal's structure and ground state.", "The magnetic order is undecided, since the lowest states are too close to rank with confidence.", "The Ru ions lie on a symmetry axis and, by a rough count from the net moment, may have their d level partly filled, and no run started from a Jahn–Teller distortion that alternates from ion to ion. So r²SCAN could have missed a gap that needs such a distortion, or an order of the orbitals or charges.", "Without a U, the gap in r²SCAN of a compound with moments on an open d shell can be several times too narrow.", "The ground state leaves out spin–orbit coupling, which is strong on Ru, and can change or remove the moments, and with them the order and any gap."]}, "run_times": {"this_property": ["The learned potential PET-OMat, first guess at the structure, which DFT may not use (15 atoms): 16 s on 4 vCPUs (Intel Xeon).", "The learned potential PET-OMat, screening and relaxations of candidate slabs, 4 runs: from 2.3 min (at most 96 atoms, 1 face) to 8.0 min (at most 96 atoms, 12 faces) on 16 vCPUs (AMD EPYC), summing to 16 min.", "r²SCAN relaxation in a fixed cell, 6 runs (spin-polarised, cell with vacuum): from 2.6 min (45 atoms, 49 k-points, 6 steps) to 14 min (60 atoms, 28 k-points, 13 steps) on 16 vCPUs (AMD EPYC), summing to 32 min.", "r²SCAN single point, 9 runs (spin-polarised): from 3.0 min (45 atoms, 70 k-points, cell with vacuum) to 15 min (60 atoms, 60 k-points, cell with vacuum) on 16 vCPUs (AMD EPYC), summing to 50 min.", "Together these used 26 vCPU-hours.", "These runs were for 6 cuts of its faces together."]}}